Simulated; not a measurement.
{"step": "W(CH3)6* + H* → W(CH3)5* + CH4*", "covered_by": "H*, 9 in the cell, or 7.2 a nm²", "face": "tetragonal WSi₂(112)", "about": "Part of a network of reactions for the thermal atomic layer deposition of WSi2 on itself. The slab was cut from the crystal at rev-vdW-DF2's lattice (a = 3.226, c = 7.858 Å), and is 8.4 Å thick, with its lowest 57% of atoms held and Si outermost. In rev-vdW-DF2 it had the lowest surface energy of 19 endings of 9 low-index faces that aren't polar, each in its smallest cell, at chemical potentials midway between those of the film's equilibria with its two neighbouring solids. In rev-vdW-DF2's tests of this slab with Cl, CO and an adatom, a finer k-mesh than the energies' moved an energy of adsorption by up to 0.005 eV (0.3%), a wider cell (where the site was the same) by 0.04 eV (2.4%), and more held layers by 0.09 eV (5.5%), where the percentages are of those energies' mean size. Its outer atoms shift off their symmetric places, in patterns that lie within 0.02 eV a cell of one another. The film is taken to be this form of the crystal, though it may grow in another, or be amorphous.", "method": "Plane-wave PAW DFT in our DFT code. rev-vdW-DF2 made the structures and vibrations, from starts that learned potentials proposed, and r²SCAN+rVV10, optB88-vdW and RPBE are single points on those structures. optB88-vdW is close kin to rev-vdW-DF2, so their agreement shows little. RPBE has no dispersion, so it binds large fragments too weakly, to the slab and to each other. A star marks what is adsorbed. Energies are electronic, with no zero-point energy unless they say so. PET-MAD ran with D3 dispersion. The slab is W24Si60, with its lowest 48 atoms held, in a cell of 1.24 nm² by 27.5 Å, with a dipole correction. Its k-mesh is 2×2 shifted for structures and 3×3 for energies, which are extrapolated from a Gaussian smearing of 0.2 eV. Each energy had a search for lower electronic states. rev-vdW-DF2's also tested for a magnet, and the other methods have spin only where it found one. In a bond or a structure the slab's atoms are marked (s) and the layer's (l), and z is from the slab's highest atom under the layer alone. Atoms count as bonded within 1.22 times the sum of their covalent radii plus 0.1 Å, and hollows of different stacking aren't told apart. Wavenumbers are with the slab held still, so by the reduced mass the stretch of a bond to one of its atoms is too low, by up to about half where that atom is much the lighter. The layer is held still too, so the stretch of a heavy atom's bond to one of its light atoms can be several times too low. The layer's copies are spectators, and whatever the equation names is added to them. Every structure has that same count, which stay whole on the slab but are arranged anew, and its energy is taken against the layer alone, as its own search arranged it, which needn't be the lowest way. What is added can squeeze the spectators into the rest of a small cell, which can cost more than on a wide face at this coverage. Only a metal atom that is added, bare or in a complex, may bond to spectators, and not if one of its ligands is their like. Any other bond to one counts as another species, and so as another step. Whether such a layer would form, or last at a process's temperature, isn't tested here. Each reactant and product is at its lowest found, in a cell of its own with the whole layer. But W(CH3)6* was sought by landing the free molecule, so a lower form may lie behind a barrier. A path may pass through such a form, and the values still count from the given one.", "the_layer_alone_in_rev-vdW-DF2": {"copies_by_their_bonds": {"H to 1 Si": 6, "H to 1 W": 3}}, "search": "The learned potential PET-MAD began 18 scans and 40 guesses with the bonds half made, tried tops in 112 further arrangements of the spectators, and refined the lowest. DFT tried 3 of its lowest paths, and a lower one may exist. Moves between sites, of the spectators too, are taken to be faster than the step.", "known_errors": ["Against 15 barriers of small molecules on Ru, Rh, Ir and NiAl, derived from measurements (three are those of functionals that match molecular beams, one of them RPBE), the mean absolute error was 0.41 eV (46% of the mean size) in rev-vdW-DF2, 0.50 (55%) in r²SCAN+rVV10, 0.35 (39%) in optB88-vdW and 0.16 (18%) in RPBE. On average rev-vdW-DF2 put the 7 from the gas 0.56 eV (77%) too low, the 5 splittings on the surface 0.29 eV (31%) too low and the 3 recombinations 0.28 eV (22%) too high. In rev-vdW-DF2, 29 differences between them of over 0.2 eV (0.87 on average) were 58% off, and 86% had the right sign. So rev-vdW-DF2 missed our pass mark (0.2 eV and 25%, with differences under 50% off and 85% right in sign). RPBE met it. Trends between faces are barely tested. No measured case had a halogen, a precursor or a large ligand, or was on Mo or a silicide.", "In all 26 whole reactions that were checked against tabulated enthalpies (of metal halides, carbonyls and RuO₄), all four methods put the way from the gaseous precursor to the film too far uphill, by a mean 1.6 to 1.9 eV a molecule (47% to 57% of the mean size). Their spread doesn't show this error, and how it's shared among the steps is unknown.", "That check is of clean faces. Among spectators only two values were checked, water's binding among O on Ru and CO's barrier to burning among O on Rh (with 0.44 of a layer, against the measured 0.5), and the mean absolute error was 0.18 eV (20% of the mean size) in rev-vdW-DF2, 0.33 (37%) in r²SCAN+rVV10, 0.18 (21%) in optB88-vdW and 0.27 (30%) in RPBE. These are too few for a pass.", "A lower arrangement may exist. A fragment that is no step's reactant has seldom had such a start.", "Of 161 random states and tops on covered faces, a search twice as long from another seed found one lower by over 0.1 eV for 29 (18%), by 1.12 eV at most, and only a higher one for 25. It found one for 1 of the 2 that had none.", "In 14 random cases with no spin in the narrower cells, VASP's r²SCAN+rVV10 gave the saddles' heights over their two ends within 0.008 eV of this program's on average (1.0% of their mean size), and 0.04 eV at worst."], "outcome": "The top is a saddle that was converged on DFT's forces, with a negative curvature along its mode. DFT relaxations from its two sides gave the structures before and after it. Those could stop at 0.05 eV/Å, so either may be a shelf and no true minimum.", "top_above_the_reactants_eV": {"covered": {"rev-vdW-DF2": 0.46, "r²SCAN+rVV10": 0.51, "optB88-vdW": 0.54, "RPBE": 0.66, "range": "0.20 eV, 37% of their mean size (0.08 eV without RPBE)"}, "clean": {"rev-vdW-DF2": 0.93, "r²SCAN+rVV10": 1.07, "optB88-vdW": 1.0, "RPBE": 1.3}}, "rise_of_the_top_from_the_clean_face_eV": {"rev-vdW-DF2": -0.34, "r²SCAN+rVV10": -0.4, "optB88-vdW": -0.28, "RPBE": -0.09, "range": "0.31 eV, 112% of their mean size (0.12 eV without RPBE)", "signs": "agree"}, "rates": {"about": "By transition-state theory, at kT/h over the highest in free energy of the top and the two sides, with no tunnelling, diffusion or count of equivalent paths. Where two fragments meet, a constant is per site, and is to be multiplied by both coverages. The adsorbate's atoms vibrate harmonically on a rigid slab, with imaginary modes and those under 50 cm⁻¹ raised to that, which understates the entropy of what is loosely bound. They leave out the layer's own vibrations and the entropy of its arrangements. The products apart have no energy here, so no rise to them is counted.", "°C": [200, 300, 400], "forward": {"rev-vdW-DF2_zero_point_change_to_the_top_eV": -0.03, "rev-vdW-DF2_prefactor_over_the_top_at_300_°C_per_s": "2.2e+12", "log10_rate_constant_per_s": {"rev-vdW-DF2": [7.7, 8.5, 9.1], "r²SCAN+rVV10": [7.2, 8.1, 8.7], "optB88-vdW": [6.8, 7.8, 8.5], "RPBE": [5.6, 6.8, 7.6], "range": [2.1, 1.7, 1.5], "range_without_RPBE": [0.9, 0.7, 0.6]}}}, "in_rev-vdW-DF2": {"apart": {"W(CH3)6*": "no bond to the slab; W to a spectator's H", "H*": "H to 1 Si"}, "along_the_path": {"before": {"eV_against_the_top_on_the_structures_mesh": -0.43, "parting_W1–C14_Å": 2.23, "forming_C14–H26_Å": 2.52, "bonded": "H to 1 Si"}, "top": {"eV_against_the_top_on_the_structures_mesh": 0.0, "parting_W1–C14_Å": 2.37, "forming_C14–H26_Å": 1.57, "bonded": "W to 1 Si; H to 1 Si"}, "after": {"eV_against_the_top_on_the_structures_mesh": -1.12, "parting_W1–C14_Å": 4.42, "forming_C14–H26_Å": 1.1, "bonded": "W to 1 Si"}}, "at_the_top": {"bonds_to_the_slab_Å": {"W1–Si(s)": [3.16], "H26–Si(s)": [1.77]}, "own_bonds_Å": {"W1–C2": 2.17, "W1–C6": 2.13, "W1–C10": 2.22, "W1–C14": 2.37, "W1–C18": 2.14, "W1–C22": 2.15, "W1–H26": 1.91}, "bader_charge_e": -0.28, "bader_charges_e": {"W1": 1.93, "C2": -0.37, "C6": -0.39, "C10": -0.29, "C14": -0.26, "C18": -0.36, "C22": -0.3}, "work_function_eV": {"the_layer_alone": 4.82, "with_it": 4.71}, "wavenumbers_cm-1": "863i 29 41 57 64 108 132 137 172 179 217 236 240 252 266 278 279 287 295 316 345 366 404 435 466 484 493 532 547 622 638 662 673 686 707 716 759 768 779 873 925 1155 1158 1171 1175 1185 1215 1353 1362 1365 1372 1378 1387 1390 1392 1404 1407 1421 1425 1504 2884 2902 2906 2909 2914 2926 2951 2972 2974 2989 2998 2998 3011 3023 3025 3028 3037 3057", "to_the_nearest_spectators_Å": ["H11–H(l) 1.87", "H7–H(l) 2.43", "H21–H(l) 2.56"], "structure_Å": "W1 0.00 0.00 3.20; C2 1.09 -1.06 4.75; H3 0.42 -1.64 5.40; H4 1.65 -0.36 5.38; H5 1.81 -1.76 4.29; C6 1.91 0.57 2.45; H7 2.00 1.27 1.61; H8 2.44 1.00 3.33; H9 2.42 -0.38 2.19; C10 -2.19 0.06 2.84; H11 -2.53 -0.38 1.89; H12 -2.55 -0.60 3.65; H13 -2.67 1.04 2.97; C14 -0.28 2.27 2.59; H15 -1.31 2.63 2.72; H16 0.16 2.73 1.69; H17 0.34 2.60 3.43; C18 -0.42 -2.00 2.58; H19 -1.10 -2.16 1.74; H20 -0.84 -2.54 3.45; H21 0.55 -2.47 2.35; C22 -0.80 0.95 4.97; H23 -1.19 0.17 5.63; H24 0.07 1.41 5.47; H25 -1.56 1.71 4.81; H26 -0.39 1.03 1.64; Si(s) -0.15 0.28 0.06; H(l) -2.29 -1.49 0.40; H(l) 2.76 3.57 1.47; H(l) 2.93 -2.90 1.49"}}, "run_times": ["a search for a fragment's layers with the learned potential PET-MAD (113 atoms): 2,451 s on 16 vCPUs (AMD EPYC).", "anneals by molecular dynamics, and relaxations with a learned potential, and not DFT (93 atoms): 118 s on one shared H100.", "relaxations with a learned potential, and not DFT (93 atoms): 2 s on one shared H100.", "rev-vdW-DF2 relaxation of a slab in our DFT code, 4 runs (93 atoms): 58 to 84 s each on 16 vCPUs (AMD EPYC).", "rev-vdW-DF2 single point on a slab in our DFT code, with a search for lower electronic states, 4 runs (93 to 119 atoms): 25 to 241 s each on 16 vCPUs (AMD EPYC).", "a search for a fragment's poses with the learned potential PET-MAD (109 atoms): 964 s on 16 vCPUs (AMD EPYC).", "a search for a step's saddles with the learned potential PET-MAD, 2 runs (110 to 119 atoms): 1,840 to 2,523 s each on 16 vCPUs (AMD EPYC).", "a search for a fragment's poses among spectators with the learned potential PET-MAD (118 atoms): 436 s on 16 vCPUs (AMD EPYC).", "rev-vdW-DF2 search for a saddle and its ends in our DFT code, with the learned potential PET-MAD choosing the steps (119 atoms): 3,016 s on 16 vCPUs (Intel Xeon).", "r²SCAN+rVV10 single point on a slab in our DFT code, with a search for lower electronic states, 2 runs (93 to 119 atoms): 112 to 483 s each on 16 vCPUs (AMD EPYC, Intel Xeon).", "optB88-vdW single point on a slab in our DFT code, with a search for lower electronic states, 2 runs (93 to 119 atoms): 31 to 143 s each on 16 vCPUs (AMD EPYC, Intel Xeon).", "RPBE single point on a slab in our DFT code, with a search for lower electronic states, 2 runs (93 to 119 atoms): 34 to 130 s each on 16 vCPUs (AMD EPYC, Intel Xeon).", "rev-vdW-DF2 force constants of an adsorbate by finite differences in our DFT code, 5 runs (119 atoms): 755 to 1,423 s each on 16 vCPUs (Intel Xeon)."]}